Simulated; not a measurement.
{"material": "amorphous Si₀.₇Hf₀.₃O₂ on GaN", "family": "amorphous insulators on GaN and silicon carbide", "design": {"channel": "GaN", "host": "Si", "guest": "Hf", "share": 0.3, "nitrogen": 0}, "what": "band alignment of amorphous Si₀.₇Hf₀.₃O₂ on GaN(0001)", "method": "The line-up is the mean of 10 stacks in r²SCAN, and the insulator's edges are the median of 6 vibrating cells in dielectric-dependent PBE0. All were quenched with the learned potential PET-MAD. The channel's edges are HSE06's, with spin–orbit coupling. The code is our DFT code, but for the channel's lattice and spin–orbit shift and the permittivity, which are VASP's. The interfaces are abrupt, with no interlayer. A stack has a gap if r²SCAN gives it over 0.3 eV at its one k-point. The others are averaged in, and the barriers are unsound if they are the majority. The optical permittivity is from r²SCAN in VASP.", "check_against_measurements": {"summary": "Barriers for holes were compared with 18 photoemission values from three groups, mostly of simple oxides on GaN. A change of insulator within one group's values was 0.63 eV off, against 1.03 eV for predicting no change, but among the metal oxides alone it was hardly better than predicting no change. Barriers for electrons failed the same check (1.6 eV off, no better than no change), and oxynitrides, the interface's own dipole and the other properties are unchecked.", "properties": {"barrier for holes": {"bar": "missed, with an error in a change of 0.63 eV, where 0.5 was allowed and predicting no change gives 1.03", "least_change_taken_as_resolved": "0.65 eV"}}, "failed": {"barrier for electrons": "an error in a change of 1.63 eV, against a bar of 0.50 and 1.60 for predicting no change"}}, "caveats": ["The hybrid's gaps of these glasses can miss those of real films by about 2 eV either way. Silica's is 9.9 eV against a measured 8.9 (Afanas'ev and Stesmans, 2000), and MgO's barriers on GaN are 2.3 eV for holes and 0.1 for electrons, against a measured 1.2 and 2.8 (Supardan and colleagues, 2019)."], "caution": "Some of these results are doubtful; see the notes after them.", "against_photoemission": "This very pair wasn't compared. In the check's SiO₂ on GaN, the barrier for holes is within 0.1 eV of the median of 2 series of measurements (whose values span 1.2 eV). This design may miss by another amount.", "percent_of_stacks_with_a_gap": 100.0, "channel_gap_ev": 3.154, "values": {"electron_barrier_ev": 3.221, "hole_barrier_ev": 2.071, "insulator_gap_ev": 8.446, "density_g_cm3": 3.711, "optical_permittivity": 2.463}, "standard_errors_of_sampling": {"electron_barrier_ev": 0.174, "hole_barrier_ev": 0.171, "insulator_gap_ev": 0.144, "density_g_cm3": 0.089, "optical_permittivity": 0.04}, "definitions": "The barrier for holes is the channel's valence edge less the insulator's, and that for electrons is the insulator's conduction edge less the channel's. By our own rule, the glass's valence edge passes over one filled level for every 20 anions, which in oxides usually puts it 0.2 to 0.7 eV under the highest, and with nitrogen can put it further. Its conduction edge passes over up to as many empty levels that are spread over fewer than ten atoms.", "notes_on_the_results": {"known_limit": "Against 12 measured cases on GaN and SiC, ten of this method's conduction edges were within about 0.8 eV, as often high as low. MgO's was about 3 eV too low, and that of an oxide of Al and Ti 1.5 eV too high. So a change in the barrier for electrons between insulators was no better than predicting none. "}, "run_times": ["r²SCAN and HSE06 on the channel's crystal in our DFT code (4 atoms): 11 s on 16 vCPUs (Intel Xeon).", "melt, quench and vibrations of the glass with PET-MAD, 6 runs (111 atoms): 2,100 to 2,562 s each on 4 vCPUs (AMD EPYC).", "r²SCAN relaxation of the glass in our DFT code, 6 runs (111 atoms): 136 to 384 s each on 16 vCPUs (AMD EPYC, Intel Xeon).", "levels of the glass in our DFT code, once with HSE06 and twice with dielectric-dependent PBE0, 6 runs (111 atoms): 381 to 595 s each on 16 vCPUs (AMD EPYC, Intel Xeon).", "melt and quench of the insulator on the channel with PET-MAD, 10 runs (297 atoms): 703 to 1,660 s each on 16 vCPUs (AMD EPYC, Intel Xeon).", "r²SCAN relaxation of the stack in our DFT code, 10 runs (387 atoms): 395 to 1,138 s each on 16 vCPUs (AMD EPYC, Intel Xeon)."]}